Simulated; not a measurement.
{"formula": "Sr2Pt4Zn3Si", "space_group": "P-4m2", "property": "relaxed structure and formation energy", "method": {"name": "r²SCAN", "program": "our DFT code", "known_error": "On alloys and other crystals with few anions or none in our tests, it missed measured formation enthalpies by 0.05 eV per atom and volumes by 1.5% on average. Its competing phases and elements may have used any of our builds. Put on one zero, their energies agreed within 0.13 meV per atom in nine of ten, but about one magnetic run in fifty ended in another state."}, "notes": ["A learned potential took the relaxation's first steps, and DFT finished it. No distortion of lower symmetry was looked for, except any that an order of spins or orbitals brings, so the crystal may be unstable against one.", "The values with spin–orbit coupling rest on a further run, with no atom moved. All the others leave it out. In our tests on six compounds, our DFT code and VASP differed by 0.01 eV per atom on average in the coupling's effect on the formation energy.", "The hull is built from a list of measured and predicted phases of these elements, in the same method. Most of those were relaxed by a learned potential and then loosely by DFT, which in a few left the potential's cell as it was.", "In our tests the cohesive energies of 22 transition metals missed by 0.4 eV per atom on average, and a compound carries its elements' errors in proportion.", "The states at the Fermi level are averaged over about 0.1 eV.", "A label such as Pt1 counts that element's sites, in the structure's order.", "The formation energy is relative to fcc Sr (ferromagnetic in r²SCAN, unlike the real metal; the moments lower that metal by about 8 meV per Sr atom), fcc Pt, hcp Zn and diamond Si.", "Our list of phases has no other structure of this formula, so none was compared."], "structure": {"cell": {"a": 4.336, "c": 10.197}, "sites": [["Sr", "2g", 0, 0.5, 0.2446], ["Pt", "1a", 0, 0, 0], ["Pt", "1b", 0.5, 0.5, 0], ["Pt", "2g", 0, 0.5, 0.6164], ["Zn", "1c", 0.5, 0.5, 0.5], ["Zn", "2g", 0, 0.5, 0.8672], ["Si", "1d", 0, 0, 0.5]], "relaxed_in": "r²SCAN", "before_relaxation": {"source": "a calculated one from the Alexandria database", "space_group": "P-4m2", "cell": {"a": 4.377, "c": 10.302}, "sites": [["Sr", "2g", 0, 0.5, 0.2442], ["Pt", "1a", 0, 0, 0], ["Pt", "1b", 0.5, 0.5, 0], ["Pt", "2g", 0, 0.5, 0.6161], ["Zn", "1c", 0.5, 0.5, 0.5], ["Zn", "2g", 0, 0.5, 0.8659], ["Si", "1d", 0, 0, 0.5]]}}, "values": {"formation_energy_eV_per_atom": -0.797, "energy_above_hull_meV_per_atom": 53, "cohesive_energy_eV_per_atom": 4.34, "band_gap_eV": 0.0, "states_at_fermi_level_per_eV_per_atom": 0.44, "unenhanced_sommerfeld_coefficient_mJ_per_K2_per_mol_of_atoms": 1.04, "density_g_per_cm3": 10.22, "volume_Å3_per_atom": 19.18, "magnetic_order": "none", "formation_energy_with_spin_orbit_eV_per_atom": -0.771, "band_gap_with_spin_orbit_eV": 0.0, "states_at_fermi_level_with_spin_orbit_per_eV_per_atom": 0.44, "dimensions_of_bonding": 3, "is_polar": false, "nearest_neighbours_Å": {"Pt–Si": 2.47, "Pt–Zn": 2.47, "Sr–Zn": 3.27}, "neighbours": {"Sr": "6 Zn (4 at 3.27 and 2 at 3.39 Å), 8 Pt (4 at 3.30 and 4 at 3.38 Å) and 2 Si at 3.39 Å", "Pt1 and Pt2": "4 Zn at 2.56 Å, 4 Pt at 3.07 Å and 4 Sr at 3.30 Å [distorted cuboctahedron]", "Pt3": "3 Zn (2 at 2.47 and 1 at 2.56 Å), 2 Si at 2.47 Å and 4 Sr at 3.38 Å", "Zn1": "4 Pt at 2.47 Å, 4 Si at 3.07 Å and 4 Sr at 3.39 Å", "Zn2": "5 Pt at 2.56 Å and 4 Sr at 3.27 Å", "Si": "4 Pt at 2.47 Å, 4 Zn at 3.07 Å and 4 Sr at 3.39 Å"}, "lowest_mixture_of_other_formulas": [{"formula": "SrPt3Zn2", "space_group": "P6/mmm", "share_of_atoms": 0.439, "formation_energy_eV_per_atom": -0.828, "structure_is_from": "Alexandria"}, {"formula": "SrPtSi", "space_group": "P2_13", "share_of_atoms": 0.3, "formation_energy_eV_per_atom": -1.095, "structure_is_from": "the Materials Project"}, {"formula": "SrPt2Zn4", "space_group": "P4_2/mnm", "share_of_atoms": 0.189, "formation_energy_eV_per_atom": -0.633, "structure_is_by_analogy": true}, {"formula": "Pt7Zn12", "space_group": "Pbam", "share_of_atoms": 0.073, "formation_energy_eV_per_atom": -0.542, "structure_is_from": "the Materials Project"}], "energy_above_that_mixture_meV_per_atom": 53}, "notes_on_the_results": {"notes": ["No lower state came from starting with parallel spins."]}, "run_times": {"relaxation_and_ground_state": ["The learned potential PET-MAD, first guess at the structure, which DFT may not use (10 atoms): 15 s on 4 vCPUs (Intel Xeon).", "Our DFT code, r²SCAN single point, 5 runs (10 atoms): from 20 s (192 k-points, light settings) to 40 s (192 k-points, spin-polarised, light settings) on 4 vCPUs (Intel Xeon), summing to 2.6 min.", "Our DFT code, r²SCAN relaxation (10 atoms, 196 k-points, 6 steps): 45 s on 4 vCPUs (Intel Xeon).", "Our DFT code, r²SCAN single point with band energies (10 atoms, 256 k-points, bands at 126 k-points): 25 s on 16 vCPUs (Intel Xeon).", "Our DFT code, r²SCAN single point with density of states (10 atoms, 147 k-points, 1,176-point k-mesh for the density of states): 15 s on 16 vCPUs (Intel Xeon).", "Our DFT code, r²SCAN+SOC single point with density of states (10 atoms, 147 k-points, 1,176-point k-mesh for the density of states): 58 s on 16 vCPUs (Intel Xeon).", "Together these used 40 vCPU-minutes."]}}